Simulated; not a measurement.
{"property": "capture of carriers at a defect's level", "host": "θ-Al₂O₃", "formula": "Al2O3", "space_group": "C2/m", "defect": "N on a site of O", "symbol": "N_O", "level": "(+1/0)", "lies_on": "site 3 of O's 3 kinds (3 Al at a mean 1.79 Å in the crystal)", "series": ["Capture at the levels of N_O in θ-Al₂O₃", "Capture at the (+1/0) level of N_O in θ-Al₂O₃, alone and with a neighbouring defect", "Capture at the (+1/0) level of defects on a site of O in θ-Al₂O₃", "Capture at the (+1/0) level of N on an anion's site, in several hosts"], "method": "Every value is calculated by DFT, and not measured, in our plane-wave PAW DFT code. Each is under its method's name: the screened hybrid HSE06; DD-r²SCAN, which is r²SCAN with a share of 1/ε∞ = 0.332 of unscreened exact exchange; the middle-range hybrid HISS; or plain r²SCAN, whose gap is too narrow. The cell has 190 sites, on r²SCAN's lattice, with one mean-value k-point and smooth cutoffs centred on 510 eV (HSE06 and HISS) and 540 eV (DD-r²SCAN and r²SCAN). Each charge's start came from a search of many sites, shapes and spins in r²SCAN and HSE06, on an earlier build. HSE06 relaxed those starts. To find two states that a downhill path joins, one charge's structure is then given the other charge and relaxed. Each method relaxed both states at those spins, and followed each along the line through the minima, with closed shells kept unpolarised. Lower electronic states were searched for at both minima's structures, and not at the other points. The points take a looser SCF tolerance than the default, which moved a test's energy by under 0.2 meV. Where the carrier leaves its orbital on the defect, the difference of the two curves is extended as a straight line. Levels have Kumagai and Oba's correction (Phys. Rev. B 89, 195205), and count from that method's own band edges. The ions beyond the cell are added, as a second vibration that a point charge displaces, to the relaxation energies, Huang–Rhys factors, light, barriers and cross-sections. Cross-sections follow Alkauskas, Yan and Van de Walle (Phys. Rev. B 90, 075202), on each method's anharmonic curves. All take HSE06's electron–phonon coupling with the bands within 26 meV of the edge, uncorrected for the cell's charge, and a point charge's Sommerfeld factor at HSE06's harmonic mean mass. That analysis is by our own code. There is no spin–orbit coupling, dispersion term, vibrational entropy or narrowing of the gap by vibrations.", "lab_check": {"result": "This kind missed most of the marks that were set before it was compared with measurements. Only its levels passed. The figures are HSE06's, mostly for Si, Ge and GaN, and no gate oxide or silicon nitride was checked.", "levels": "Passed in HSE06 and DD-r²SCAN, and missed in the other two. 55 of 57 were found, and missed by 0.13 eV on average (10% of the gap), and by up to 0.67. DD-r²SCAN's missed by 0.13, HISS's by 0.18 and r²SCAN's by 0.28. Differences within a host missed by 0.14 eV, which is 90% of their mean size, though those over 0.2 eV had the right sign in 93% of pairs. The only three in oxides (Ga₂O₃ and ZnO) were all about 0.4 eV too shallow (34 to 71% of their depth). HSE06's gaps of GaN and AlN are 8% too narrow, and the other hybrids' 5 to 16% too wide. Oxides' gaps may be further off.", "relaxation_energies": "Missed. 20 were too large by 0.17 eV on average (53% of the measured mean), as an offset and not a factor, and the other hybrids' were larger still. In GaN about 0.07 eV of that comes from how the measured ones are defined. Changes within a host were good to 28%, and those over 0.1 eV had the right sign in 96% of pairs. Ten phonon energies were 37% too low, largely as they leave out the ions beyond the cell.", "light": "Missed. All 16 energies were too low, by 0.45 eV on average (17%; DD-r²SCAN's missed by 12% and HISS's by 11%) and by up to 1.3 in ZnO, though changes over 0.2 eV within a host all had the right sign. Ten widths in GaN were within 11% on average, but their order was unreliable.", "cross_sections": "Missed badly. 30 of 44 got a value. The 16 that release under three times their relaxation energy were off by a median factor of 10, and by up to 10⁵. The other 14 were off by a median factor of about 6,000, and by up to 10¹⁰ or more, nearly all too low, as were all 7 at attractive centres.", "barriers": "Missed. The cross-sections' own had a value for only 11, which missed by 0.02 eV on average, or as much as their size. Of the 16 classical barriers on the curves, 8 were under 0.1 eV, and the rest were 0.12 to 2.3 eV. So a high barrier or a small cross-section here doesn't show that the real capture is slow."}, "known_error": "A random sample, of 69 levels of 25 defects, was repeated in HSE06 in a cell about twice as large, at one k-point. In gaps over 2 eV the levels moved by 0.3% of the gap on average, the relaxation energies by 1.5% of their mean and the barriers by 5% of theirs. In narrower gaps those were 1.3%, 7% and 27%, the last mostly in a few cases. Cross-sections typically moved under twofold, but at worst by over 10⁵ (in Ge). By the later, fuller set of those repeats, about one in nine distances between the minima, and one in seven Huang–Rhys factors, moved by 10% or more. Searching 26 crossings in all coordinates changed their barriers by about 20% of their mean, and lowered 5 by over 0.1 eV. In a small cell, VASP's HSE06 repeated 172 sums of the two relaxation energies to 0.3% of their mean in the wider gaps, and to 0.5% in the narrower. In one more it ended in another electronic state, and was 55% higher. A barrier that rests on an extended curve is rough. Searching 61 defects again, with three times the random moves, found a lower state at 7 of their 183 stable charges (4%).", "definitions": "Q is the mass-weighted distance along the straight line from the higher charge's minimum (x = 0) to the lower's (x = 1). A charge's relaxation energy is its energy at the other's structure above its own minimum. Its phonon energy is from the cell's curvature along Q about that minimum, and its Huang–Rhys factor counts the phonons in its relaxation. A barrier on the curves is the least classical energy at which the two states meet, with the carrier at its band's edge. Tunnelling or a crossing off the line can make a real activation energy far lower, and a repulsive centre's field adds to it. Marcus's is (released − λ)²/4λ, for the mean relaxation energy λ, where the two are within twofold. A capture is inverted if it releases more than the final charge's relaxation energy. Light's energies are vertical ones, between the level and that band's edge. They're given where they lie in the gap and both charges keep the carrier on the defect, and don't show that it glows. A width is at half height, for a Gaussian. It takes one vibration along the line for all those in the cell, and so is narrower than they would give wherever soft and stiff ones both take part. A cross-section is for direct capture by many phonons alone, into one final structure, and is the coefficient over √(3kT/m), with the density-of-states mass. It leaves out capture through excited or hydrogen-like states, other vibrations, Auger capture and light, so a real one can be far larger. The carrier is taken to be in its band, though many oxides trap holes by themselves. A host's atom between the sites, with an empty site beside it, has sometimes just swung aside by about 1 Å, with its bonds whole. A small v is a vacancy.", "notes_with_values_in_HSE06_unless_they_name_another_method": ["Some of these results are doubtful; see the notes after them."], "band_gap_eV": {"HSE06": 6.58, "DD-r²SCAN": 8.65, "HISS": 7.84, "r²SCAN": 5.57}, "level_above_valence_band_eV": {"HSE06": 1.31, "DD-r²SCAN": 2.12, "HISS": 1.81, "r²SCAN": 0.27}, "distance_between_the_minima_u½Å": {"HSE06": 3.44, "DD-r²SCAN": 3.46, "HISS": 3.52, "r²SCAN": 3.27}, "longest_move_of_an_atom_Å": {"HSE06": 0.53, "DD-r²SCAN": 0.53, "HISS": 0.54, "r²SCAN": 0.5}, "part_of_each_relaxation_energy_from_ions_beyond_the_cell_eV": 0.37, "states": [{"charge": 1, "net_spin_μB": 0, "structure_in_HSE06": "One N lies 0.55 Å from a 3-fold site of O, with 1 O at 1.56 Å and 3 Al at 1.91 to 2.00 Å.", "relaxation_is_a_rough_one_from_an_extended_curve_in": "r²SCAN", "relaxation_energy_eV": {"HSE06": 2.02, "DD-r²SCAN": 2.29, "HISS": 2.42, "r²SCAN": 1.31}, "phonon_energy_meV": {"HSE06": 83, "DD-r²SCAN": 84, "HISS": 90, "r²SCAN": 70}, "Huang_Rhys_factor": {"HSE06": 23.0, "DD-r²SCAN": 26.0, "HISS": 26.0, "r²SCAN": 17.0}}, {"charge": 0, "net_spin_μB": 1, "structure_in_HSE06": "One N lies on a 3-fold site of O, with 3 Al at 1.82 to 1.91 Å.", "relaxation_energy_eV": {"HSE06": 4.53, "DD-r²SCAN": 4.98, "HISS": 5.14, "r²SCAN": 4.14}, "phonon_energy_meV": {"HSE06": 44, "DD-r²SCAN": 46, "HISS": 46, "r²SCAN": 44}, "Huang_Rhys_factor": {"HSE06": 99.0, "DD-r²SCAN": 100.0, "HISS": 110.0, "r²SCAN": 90.0}}], "electron_capture": {"reaction": "N_O(+1) + e⁻ → N_O(0)", "centre": "attractive", "energy_released_eV": {"HSE06": 5.27, "DD-r²SCAN": 6.53, "HISS": 6.02, "r²SCAN": 5.3}, "barrier_rests_on_an_extended_curve_in": "HSE06, DD-r²SCAN, HISS and r²SCAN", "barrier_on_the_curves_eV": {"HSE06": 0.04, "DD-r²SCAN": "0.2 to 0.3, by where the extension begins", "HISS": 0.06, "r²SCAN": "0.1 to 0.2, by where the extension begins"}, "emitted_light_eV": {"HSE06": 0.73, "DD-r²SCAN": 1.55, "HISS": 0.88, "r²SCAN": 1.16}, "doubts_on_the_cross_section": "In HSE06 and HISS the curves cross close to the minimum at which the coupling was taken, where a coupling that is linear in the move vanishes, so the cross-section may be off tenfold or more, mostly by being too small.", "direct_multiphonon_cross_section_at_300_K_cm²": {"HSE06": 1.5e-14, "HISS": 1.2e-14}, "its_range_among_the_hybrids_in_decades": 0.1, "in_HSE06": {"coupling_eV_per_u½Å": 0.34, "coupling_taken_at": "N_O(+1)", "Sommerfeld_factor_at_300_K": 12.0, "coefficient_at_300_K_cm³_per_s": 2.8e-07, "cross_section_cm²": {"150 K": 2.8e-14, "450 K": 1.1e-14}, "its_activation_energy_near_300_K_eV": -0.02}}, "hole_capture": {"reaction": "N_O(0) + h⁺ → N_O(+1)", "centre": "neutral", "energy_released_eV": {"HSE06": 1.31, "DD-r²SCAN": 2.12, "HISS": 1.81, "r²SCAN": 0.27}, "barrier_on_the_curves_eV": {"DD-r²SCAN": 0.01}, "absorbed_light_that_frees_the_carrier_eV": {"HSE06": 5.85, "DD-r²SCAN": 7.1, "HISS": 6.96, "r²SCAN": 4.41}, "doubts_on_the_cross_section": "A value over 6.5e-15 cm² passes what s-wave scattering allows at 300 K, so it only shows that the capture is very fast.", "direct_multiphonon_cross_section_at_300_K_cm²": {"HSE06": 3e-16, "DD-r²SCAN": 5.5e-14, "HISS": 2.7e-15, "r²SCAN": 1.4e-20}, "its_range_among_the_hybrids_in_decades": 2.3, "in_HSE06": {"coupling_eV_per_u½Å": 0.029, "coupling_taken_at": "N_O(+1)", "Sommerfeld_factor_at_300_K": 1.0, "coefficient_at_300_K_cm³_per_s": 1.3e-09, "cross_section_cm²": {"150 K": 8.4e-17, "450 K": 7.4e-16}, "its_activation_energy_near_300_K_eV": 0.06}}, "agreement_between_methods": {"the_level_lies": {"in the gap's lower half": "HSE06, DD-r²SCAN, HISS and r²SCAN"}, "the_lower_barrier_on_the_curves_is": {"the electron's": "HSE06 and HISS"}, "the_electron's_capture_is": {"inverted": "HSE06, DD-r²SCAN, HISS and r²SCAN"}, "the_hole's_capture_is": {"not inverted": "HSE06, DD-r²SCAN, HISS and r²SCAN"}, "range_of_λ_among_the_hybrids_as_percent_of_its_mean": 14}, "atoms_in_HSE06": {"orbital_that_takes_the_carrier": "By Löwdin's projections at x = 0.4 and one k-point, which can make like atoms differ, it has 61% on N1 (mostly p) and 24% on O1 (mostly p), and 0% on the half of the atoms that is furthest from the defect.", "bonds_and_near_distances_that_change_most_Å_from_+1_to_0": ["O1–N1 1.558 → 2.606", "Al6–O1 2.134 → 1.884", "O1–Al5 1.917 → 1.763", "Al4–O1 1.915 → 1.763", "Al3–N1 1.998 → 1.906", "Al2–N1 1.908 → 1.825"], "columns": "atom | place at x = 0, in Å from the defect's middle | move to x = 1, in Å | moments at x = 0 and 1, in μB | Bader charges likewise", "nearest_atoms": ["N1 | 0.00 0.00 0.00 | 0.08 0.00 -0.52 | 0.00 0.73 | -1.35 -1.70", "O1 | -0.31 0.00 1.53 | -0.14 0.00 0.51 | 0.00 0.05 | -1.23 -1.70", "Al1 | -0.90 1.50 -0.76 | -0.01 0.00 -0.07 | 0.00 0.04 | 2.55 2.55", "Al2 | -0.90 -1.50 -0.77 | -0.01 0.00 -0.07 | 0.00 0.04 | 2.55 2.55", "Al3 | 1.99 0.00 -0.17 | -0.03 0.00 -0.04 | 0.00 0.03 | 2.58 2.58", "Al4 | 0.53 -1.52 2.33 | -0.06 0.06 0.05 | 0.00 0.00 | 2.56 2.57", "Al5 | 0.53 1.52 2.33 | -0.05 -0.06 0.04 | 0.00 0.00 | 2.56 2.57", "Al6 | -2.44 0.00 1.72 | 0.12 0.00 0.06 | 0.00 0.00 | 2.59 2.59"]}, "curves_in_HSE06": {"columns": "x | Q in u½Å | the cell's energy in eV above its own minimum, of N_O(+1) | of N_O(0). Brackets mark a point that the curve leaves out, as one charge's electrons are changing their state there or before it, and a dash one that wasn't obtained.", "points": ["-0.37 | -1.28 | 2.681 | –", "-0.30 | -1.03 | 1.457 | –", "-0.22 | -0.74 | 0.617 | –", "-0.17 | -0.60 | 0.369 | (5.698)", "0.00 | 0.00 | 0.000 | 4.169", "0.20 | 0.69 | 0.226 | 2.344", "0.40 | 1.38 | 0.633 | 1.159", "0.60 | 2.06 | 1.027 | 0.470", "0.80 | 2.75 | 1.361 | 0.111", "1.00 | 3.44 | 1.659 | 0.000", "1.22 | 4.20 | 2.014 | 0.127", "1.49 | 5.11 | 2.565 | 0.589", "1.75 | 6.04 | 3.349 | 1.395", "2.04 | 7.01 | 4.457 | 2.605"]}, "host_crystal": {"primitive_cell_Å": ["0.0000 2.9100 0.0000", "-1.3533 0.0000 5.4554", "5.9045 -1.4550 -0.0128"], "supercell_matrix": [[4, -1, 0], [1, -1, -2], [3, 2, 1]], "nearest_image_Å": 12.9, "means_over_directions_in_r²SCAN": {"optical_permittivity": 3.01, "static_permittivity": 8.41, "mean_longitudinal_optical_phonon_meV": 105}, "masses_of_one_band_and_valley_in_HSE06": {"electron": {"density_of_states": 0.38, "harmonic_mean": 0.38}, "hole": {"density_of_states": 6.6, "harmonic_mean": 4.1}}}, "notes_on_the_results": {"notes_with_values_in_HSE06_unless_they_name_another_method": ["At the other charge's structure N_O(+1) has a lower electronic state than the one whose values are given: by 0.24 eV in HSE06 (net spin 0 μB), 0.10 eV in DD-r²SCAN (net spin 0 μB) and 0.11 eV in HISS (net spin 0 μB)."]}, "run_times": ["HSE06 relaxation and search for lower electronic states in our DFT code, 3 runs (190 atoms): 18 to 23 s each on one H100.", "HSE06 in our DFT code: both charges' relaxations, the points of both curves, and the searches for lower electronic states (190 atoms): 141 s on one H100.", "HSE06 relaxation of the perfect supercell, and band edges in the primitive cell, in our DFT code (190 atoms): 13 s on one H100.", "HSE06 electron–phonon couplings with the band edges in our DFT code (190 atoms): 65 s on one H100.", "DD-r²SCAN in our DFT code: both charges' relaxations, the points of both curves, and the searches for lower electronic states (190 atoms): 277 s on one H100.", "DD-r²SCAN relaxation of the perfect supercell, and band edges in the primitive cell, in our DFT code (190 atoms): 14 s on one H100.", "HISS in our DFT code: both charges' relaxations, the points of both curves, and the searches for lower electronic states (190 atoms): 186 s on one H100.", "HISS relaxation of the perfect supercell, and band edges in the primitive cell, in our DFT code (190 atoms): 23 s on one H100.", "r²SCAN in our DFT code: both charges' relaxations, the points of both curves, and the searches for lower electronic states (190 atoms): 679 s on 32 vCPUs (AMD EPYC 9755).", "r²SCAN relaxation of the perfect supercell, and band edges in the primitive cell, in our DFT code (190 atoms): 19 s on 32 vCPUs (AMD EPYC)."]}